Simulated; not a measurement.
{"formula": "BiTeBr", "space_group": "P3m1", "property": "effective masses", "method": {"name": "r²SCAN+rVV10 without spin–orbit coupling or phonons, as the bare bands' conductivity masses, averaged over each edge's carriers at 300 K", "program": "The DFT code and BoltzTraP2 26.3.1", "known_error": "In our tests on two lead chalcogenides, of whose gaps spin–orbit coupling takes much, masses without it were about four times the measured ones or more."}, "notes": ["A carrier's mass is the harmonic mean over directions.", "The distance to the next band is the least at one k-point, among the states within 0.1 eV of the edge.", "Coordinates of k are in the reciprocal axes of the conventional cell.", "The remaining notes are on the crystal's structure and ground state.", "The ground state's two gaps alone don't show whether spin–orbit coupling has inverted the bands.", "Without spin–orbit coupling, the gap in r²SCAN+rVV10 of a compound of Pb, Bi or Po can be far wider than the real one, as it is in PbTe and Bi₂Te₃.", "With spin–orbit coupling a gap in r²SCAN+rVV10 is usually too narrow, unless the bands are inverted, so it needn't be nearer the real one than the gap without."], "caution": "Some of these results are doubtful; see the notes after them.", "structure": {"cell": {"a": 4.282, "c": 6.624}, "sites": [["Bi", "1a", 0, 0, 0], ["Te", "1b", "1/3", "2/3", 0.2621], ["Br", "1c", "2/3", "1/3", 0.7172]], "relaxed_in": "r²SCAN+rVV10", "starting_structure": "a calculated one from the Materials Project"}, "values": {"electron_mass_mₑ": 0.23, "electron_masses_by_direction_mₑ": {"in the ab plane": 0.17, "along c": 0.79}, "electron_density_of_states_mass_mₑ": 0.26, "effective_density_of_conduction_states_at_300_K_per_cm3": 3.4e+18, "conduction_bottom_at": "A", "distance_to_the_next_conduction_band_eV": 0.78, "hole_mass_mₑ": 0.85, "hole_masses_by_direction_mₑ": {"in the ab plane": 0.93, "along c": 0.73}, "hole_density_of_states_mass_mₑ": 1.6, "effective_density_of_valence_states_at_300_K_per_cm3": 5e+19, "valence_top_at": "near k = (0.04, 0.01, 0.5)", "distance_to_the_next_valence_band_eV": 0.56}, "measured": ["Measured: electron mass 0.16 m_e (in the basal plane, Shubnikov-de Haas oscillations)."], "ground_state": {"method": "r²SCAN+rVV10", "program": "dft", "energy_above_hull_meV_per_atom": 0, "magnetic_order": "none"}, "notes_on_the_results": {"notes": ["Spin–orbit coupling, which is left out, takes much of HSE06's gap, so the real masses may be far from these, and even several times lighter."]}, "run_times": {"this_property": ["r²SCAN+rVV10 single point with band energies, 6 runs (3 atoms, 108 k-points): from 7 s (bands at 1 k-point) to 22 s (bands at 320 k-points) on 4 vCPUs, summing to 82 s.", "BoltzTraP2, band interpolation and Boltzmann transport (3 atoms, 2 bands, 559 irreducible k-points): 9 s on 4 vCPUs (Intel Xeon).", "Together these used 6.1 vCPU-minutes."]}}